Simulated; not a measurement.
{"formula": "CuPd3O6", "space_group": "P1", "property": "orbital make-up of the electronic states", "method": {"name": "r²SCAN+U (U = 3 eV on Cu), with Löwdin's projections of the states", "program": "our DFT code", "known_error": "In our tests on eleven compounds of Cr to Ni, VASP's U, which acts on other orbitals than our DFT code's, gave the d states 1 to 9 points more of the valence edge, in one made the lowest empty state another band's, and moved the d states' centre up by up to 0.4 eV and the anion's p down by up to 0.6 in the five where those were compared, while another choice of orbitals often changes a share by 10 to 60% of itself."}, "notes": ["Our DFT code projects the states on free atoms' orbitals, made orthogonal by Löwdin's method, and our own script averages over energy, so counts and shares are approximate.", "A shell's centre is the mean energy of the middle 80% of its filled states, over all its element's atoms, and its marks are the means around their 10% and 90% points. Its count includes its share of the bonds, so a formally empty shell has one too.", "What a shell has below the lowest energy that is counted, as in the 2s bands of N, O and F, is left out, so its count can be short.", "Energies are from the valence-band top, and states are counted down to −12 eV. A shell may have gaps between its marks, so its centre is a mean and needn't be a level. Weight in a distant band can pull a mark far out, and the centre too.", "The U lowers the filled states of the shell that it acts on and raises the empty ones, so these figures depend on its size.", "The shares of the highest filled and the lowest empty state are means over any states that are degenerate with them. Those within 0.3 eV can differ, since a flatter band nearby can outweigh that state.", "The rest of the states lies in shells that aren't named, such as most elements' outer s, or in no orbital, as between the atoms. Most metals' empty p shells aren't projected on, so their neighbours' counts and shares take in part of that weight.", "The remaining notes are on the crystal's structure and ground state.", "In our tests on ten oxides and oxychlorides of divalent Cu, the gap in r²SCAN with a U missed measured ones by 0.4 eV on average, and was from 1.0 too narrow to 0.4 too wide.", "r²SCAN+U can choose the wrong magnetic order, or give one to a crystal that really has none.", "Where Cu is beyond divalent, the gap and the moments can be false: r²SCAN with a U gave both to LaCuO₃, whose films are paramagnetic metals (Wang et al., arXiv:2504.07369, 2025).", "With a U, an order of the d orbitals can distort a crystal far more than it really does."], "caution": "The crystal's structure or ground state is in some doubt; see the notes after the results.", "values": {"filled_shells": {"Cu 3d": {"electrons_per_atom": 9.2, "centre_eV": -4.13, "lower_mark_eV": -6.4, "upper_mark_eV": -2.3}, "Pd 4d": {"electrons_per_atom": 8.1, "centre_eV": -3.52, "lower_mark_eV": -6.8, "upper_mark_eV": -0.8}, "O 2p": {"electrons_per_atom": 4.9, "centre_eV": -4.03, "lower_mark_eV": -6.9, "upper_mark_eV": -1.0}}, "shares_within_0.3_eV_of_the_valence_band_top_percent": {"Pd 4d": 53, "O 2p": 38, "Cu 3d": 2, "the rest": 7}, "shares_within_0.3_eV_of_the_conduction_band_bottom_percent": {"Pd 4d": 36, "O 2p": 28, "Cu 3d": 26, "the rest": 10}, "shares_of_the_highest_filled_state_percent": {"Pd 4d": 55, "O 2p": 37, "Cu 3d": 2, "the rest": 6}, "shares_of_the_lowest_empty_state_percent": {"Pd 4d": 39, "Cu 3d": 26, "O 2p": 25, "the rest": 11}, "other_spins_edge_below_the_valence_band_top_eV": 0.06, "other_spins_edge_above_the_conduction_band_bottom_eV": 0.53, "top_and_bottom_have_opposite_spins": false}, "structure": {"cell": {"a": 4.954, "b": 5.109, "c": 5.295, "alpha": 68.78, "beta": 86.72, "gamma": 65.34}, "sites": [["Cu", "1a", 0, 0, 0], ["Pd", "1a", 0.3205, 0.4214, 0.9211], ["Pd", "1a", 0.4958, 0.0312, 0.4781], ["Pd", "1a", 0.8264, 0.4002, 0.4376], ["O", "1a", 0.1235, 0.1864, 0.2114], ["O", "1a", 0.1947, 0.2331, 0.7026], ["O", "1a", 0.4468, 0.4671, 0.2498], ["O", "1a", 0.5869, 0.5854, 0.6952], ["O", "1a", 0.7502, 0.843, 0.2275], ["O", "1a", 0.8588, 0.9785, 0.6698]], "relaxed_in": "r²SCAN+U (U = 3 eV on Cu)", "starting_structure": "a calculated one from the Alexandria database"}, "ground_state": {"method": "r²SCAN+U", "program": "our DFT code", "energy_above_hull_meV_per_atom": 102, "magnetic_order": "ferromagnetic"}, "notes_on_the_results": {"notes": ["The remaining notes are on the crystal's structure and ground state.", "The crystal's relaxation moved far from the starting structure.", "The crystal's relaxation began in space group R3 with 10 atoms in the primitive cell, and didn't keep that symmetry.", "The crystal lies 102 meV per atom above another structure of this formula, one from OQMD in space group Cmmm.", "The electrons with a U may settle in several states, and this is the lowest that a search found in this cell."]}, "run_times": {"this_property": ["Our DFT code, r²SCAN+U single point with density of states (10 atoms, 294 k-points, 2,028-point k-mesh for the density of states, spin-polarised): 3.7 min on 16 vCPUs (Intel Xeon)."]}}